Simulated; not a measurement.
{"formula": "SrCaPd4", "space_group": "F-43m", "property": "electric field gradients and quadrupole couplings", "method": {"name": "r²SCAN", "program": "our DFT code", "known_error": "In our tests on 74 crystals, 83 quadrupole couplings of various elements lay typically 10% from the measured ones, and within 25% four times in five, though small ones can be far off."}, "notes": ["The gradients are for atoms at rest. Vzz is the tensor's principal value of largest size. A coupling is the size of eQVzz/h, for the isotope's tabulated quadrupole moment Q (Stone, IAEA, INDC(NDS)-0833, 2021).", "The gradient at Pd is what is left of large parts that cancel. In our repeats of gradients over 0.3 × 10²¹ V/m² that passed our other checks, our DFT code's and VASP's sizes differed by over a quarter at 3 of 36 sites of Pd and 12 of 55 of Pt."], "values": {"sites": {"Sr": {"Vzz_1e21_V_per_m2": 0.0}, "Ca": {"Vzz_1e21_V_per_m2": 0.0}, "Pd": {"Vzz_1e21_V_per_m2": -11.2, "asymmetry": 0.0, "Vzz_axis": "along ⟨111⟩", "isotope": "105Pd", "quadrupole_coupling_size_MHz": 178, "highest_NQR_line_MHz": 53.5}}}, "structure": {"cell": {"a": 7.766}, "sites": [["Sr", "4a", 0, 0, 0], ["Ca", "4c", 0.25, 0.25, 0.25], ["Pd", "16e", 0.6247, 0.6247, 0.6247]], "relaxed_in": "r²SCAN", "starting_structure": "a calculated one from the Alexandria database"}, "ground_state": {"method": "r²SCAN", "program": "our DFT code", "energy_above_hull_meV_per_atom": 9, "magnetic_order": "none"}, "notes_on_the_results": {"notes": ["Among the atoms of Pd, Vzz lies along 4 different directions.", "By Löwdin's projections, Pd's d orbitals hold 9.40 electrons, and dxy + dx²−y² − (dxz + dyz)/2 − dz² is +0.07, with z along the axis of Vzz. These counts move charge from anions to cations, so they compare only between sites with like neighbours, and to about 0.03 electron. A positive imbalance makes Vzz more positive, but uneven p orbitals, which aren't counted, often outweigh it."]}, "run_times": {"this_property": ["Our DFT code, r²SCAN single point with electric field gradients, 2 runs (6 atoms): 14 s (12×12×12 k-mesh) and 23 s (15×15×15 k-mesh) on 4 vCPUs (AMD EPYC).", "Our DFT code, r²SCAN single point (6 atoms, 9×9×9 k-mesh): 11 s on 4 vCPUs (AMD EPYC).", "Together these used 3.2 vCPU-minutes."]}}